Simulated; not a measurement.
{"formula": "C7H12O6", "space_group": "P2_1", "property": "refractive index and optical absorption", "method": {"name": "r²SCAN+rVV10 by independent particles, moved to HSE06's gap, without excitons, local fields, phonons or spin–orbit coupling", "program": "dft", "known_error": "In our tests on three crystals of molecules or rare-gas atoms the refractive index was 6 to 9% too high, partly because their relaxed cells are denser than the measured ones."}, "notes": ["The onsets rest on HSE06's gap, which is too narrow in such crystals, and leave out excitons, which lower a real edge and so take back much of that error, or reverse it. In our two tests, that gap lay 0.3 and 0.4 eV above the measured edge of absorption.", "Coordinates of k are in the reciprocal axes of the conventional cell.", "The remaining notes are on the crystal's structure and ground state.", "In a crystal of molecules, the gap in r²SCAN+rVV10 was typically 35 to 45% narrower than by G₀W₀ in our tests."], "structure": {"cell": {"a": 5.499, "b": 7.927, "c": 9.207, "beta": 103.76}, "sites": [["C", "2a", 0.0466, 0, 0.2489], ["C", "2a", 0.123, 0.2077, 0.8132], ["C", "2a", 0.1559, 0.3383, 0.5775], ["C", "2a", 0.1585, 0.3771, 0.7414], ["C", "2a", 0.271, 0.9067, 0.8258], ["C", "2a", 0.3402, 0.0888, 0.8089], ["C", "2a", 0.3671, 0.2187, 0.5698], ["H", "2a", -0.0166, 0.2682, 0.5296], ["H", "2a", 0.0191, 0.1182, 0.3034], ["H", "2a", 0.0523, 0.6518, 0.2502], ["H", "2a", 0.0454, 0.0256, 0.1326], ["H", "2a", 0.1043, 0.8769, 0.738], ["H", "2a", 0.2297, 0.9498, 0.3045], ["H", "2a", 0.2548, 0.2685, 0.0238], ["H", "2a", 0.2288, 0.8889, 0.9346], ["H", "2a", 0.3102, 0.5441, 0.5174], ["H", "2a", 0.4008, 0.5617, 0.8144], ["H", "2a", 0.5053, 0.1248, 0.8956], ["H", "2a", 0.5093, 0.8051, 0.7207], ["O", "2a", 0.0996, 0.223, 0.9613], ["O", "2a", 0.154, 0.4803, 0.4874], ["O", "2a", 0.3992, 0.4387, 0.8168], ["O", "2a", 0.4248, 0.0964, 0.6695], ["O", "2a", 0.4707, 0.7937, 0.8184], ["O", "2a", 0.4831, 0.226, 0.4718]], "relaxed_in": "r²SCAN+rVV10", "starting_structure": "a measured one from the Crystallography Open Database"}, "values": {"refractive_index_at_long_wavelengths": 1.59, "electronic_permittivity": 2.53, "refractive_index_at_589_nm": 1.6, "refractive_index_at_589_nm_by_polarisation": {"at 33° from a": 1.57, "along b": 1.59, "at 19° from c": 1.64}, "birefringence_at_long_wavelengths": 0.069, "birefringence_at_589_nm": 0.073, "abbe_number": 71, "onset_of_direct_absorption_at_1_per_μm_eV": 5.9, "onset_above_band_gap_eV": 0.12, "onset_of_direct_absorption_at_10_per_μm_eV": 7.68, "direct_absorption_at_589_nm_per_μm": 0, "efficiency_of_an_ideal_solar_cell_0.5_μm_thick_by_direct_absorption_percent": 0.0}, "ground_state": {"method": "r²SCAN+rVV10", "program": "dft", "energy_above_hull_meV_per_atom": 203, "magnetic_order": "none"}, "notes_on_the_results": {"notes": ["Every transition is moved up by 1.33 eV, which makes the least direct gap 5.88 eV, as in HSE06. The band gap in HSE06 is 5.79 eV, and without phonons nothing is absorbed between the two.", "The transition across r²SCAN+rVV10's least direct gap, at the zone-boundary point k = (0.5, 0, −0.5), is weak: its Kane energy 2|p|²/m is 0.10 eV, as a mean over polarisations. The first transition at that point whose mean Kane energy is 1 eV or more lies 1.94 eV higher.", "Some polarisation reaches 1 per μm at 5.88 eV, and at 6.92 eV all of them do, a spread of 1.04 eV. The first polarisation lies at 31° from a and the last nearly perpendicular to the bc plane, 49° apart. In between, the strongest absorption falls back to 0.37 per μm, at 6.78 eV.", "Up to 13 eV, the mean ε₂, smoothed by 0.1 eV, has peaks of 1.1 at 7.9 eV and 1.0 at 9.2 eV.", "The remaining notes are on the crystal's structure and ground state.", "Its volume ends 5% smaller than in the measured structure from which it began. The calculation leaves out thermal and zero-point expansion."]}, "run_times": {"this_property": ["HSE06 single point with band energies (50 atoms, 16 k-points, bands at 4 k-points): 41 s on 16 vCPUs (Intel Xeon).", "r²SCAN+rVV10 single point with independent-particle optics (50 atoms, 54 k-points, 182 bands, k·p interpolation between the k-points): 69 s on 16 vCPUs (Intel Xeon).", "r²SCAN+rVV10 single point with independent-particle optics (50 atoms, 54 k-points, 1 k-point for the optics, 75 empty bands): 63 s on 16 vCPUs (Intel Xeon).", "Together these used 46 vCPU-minutes."]}}